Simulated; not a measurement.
{"subject": "Diffusion of one Cu adatom on Ru(0001) with Cr in a quarter of its top layer", "series": ["Adatoms on Ru(0001) with Cr in a quarter of its top layer, in which the adatom changes", "Cu adatoms on Ru(0001), with a solute in a quarter of its top layer, in which the solute changes"], "substrate": "The cell has Cr₄Ru₆₀ and one adatom, in 10.76 × 10.76 Å at 60°, and is 21.9 Å high. It was cut from the hcp crystal (a = 2.691 Å in PBEsol, and r²SCAN+rVV10's c/a of 1.577), with close-packed rows along x, and its lowest 32 atoms are held. The added element's arrangement is a chosen model, p(2×2), and wasn't compared with others, such as mixed, clustered or misfitted ones. The clean slab was relaxed in each semilocal method, also from one random shake, which found nothing lower by over 0.02 eV. No other reconstruction was tried, whatever the real face does.", "method": {"PBEsol": "Plane-wave PAW in the DFT code, with a cutoff of 420 eV (the middle of a smooth one), 3 × 3 k-points centred on Γ, Gaussian smearing of 0.15 eV extrapolated to zero, and a dipole correction. Sites and saddles were run without spin, unless a test of each found a lower magnetic state. Each site and saddle is converged to 0.03 eV/Å on DFT's own forces, and each saddle's DFT curvature along its path is negative or nearly zero, unless a doubt says otherwise. Forces had an SCF tolerance of 1e-6 eV an atom, which is looser than the default. Each energy had the default, and the program's search for lower electronic states. In a magnetic slab that search keeps the order of the slab's moments.", "r²SCAN+rVV10": "Converged in the same way at its own lattice constant (+0.2%), with a cutoff of 510 eV. PBEsol's points didn't give its barriers, so it had a search of its own, from those paths.", "RPBE": "Converged in the same way at its own lattice constant (+1.6%), with a cutoff of 420 eV. PBEsol's points didn't give its barriers, so it had a search of its own, from those paths.", "search": "The learned potential PET-OMat-S v1.0.0 and then PET-OMAD-S v1.0.0, corrected to this case's 15 PBEsol points, proposed the structures. From 9 unlike places it found 4 sites and traced 5 paths between sites, and 6 exchanges with one surface atom, of which DFT followed the lowest if it came within about 0.6 eV of the hops. Every energy here is DFT's, but which sites a saddle joins, and the stability of each point in other directions, rest on that corrected potential. An exchange that DFT didn't follow can still end far below the adatom's lowest site.", "left_out": "The energies have no zero-point or thermal part, and no spin–orbit coupling. The cell is neutral, and the surface has no defects but those named."}, "known_errors": ["No measurement on a strained, capped, alloyed or partly covered metal was compared. Against 87 measured barriers on flat faces, mostly of metals, r²SCAN+rVV10's median error is 26% (0.08 eV), more often too high than too low, which misses our mark of 20%. Between cases that share an adatom or a substrate and differ by over 0.1 eV, it has the right order in 169 of 186 pairs, with a mean error of 47% of the mean difference. The measurements have errors too, and those of different laboratories sometimes differ severalfold. On the 67 that all three have, the median errors are 25% in r²SCAN+rVV10, 26% in PBEsol and 19% in RPBE.", "Against 26 measured adsorption energies of metal atoms, nearly all on metals, r²SCAN+rVV10's median error is 26% (0.53 eV; always guessing the measured median gives 15%), and it binds too strongly in 21. That misses our mark of 10%.", "A harder search from other starts, begun on another potential, was made for 24 random cases of this sort. It changed none of 31 barriers by over 0.03 eV, and 2 more had a value in only one of the searches. Rearranged structures are only met by chance, and it met one over 0.1 eV below the usual search's lowest in 1 of those cases. In one its lowest site was 1.6 eV (20%) higher.", "In 15 random cases on flat metals, two more layers with a finer k-mesh and more vacuum changed barriers by a mean of 0.01 eV (2% of their mean size) and at most 0.03 eV, and adsorption energies by a mean of 0.04 eV (1% or less of their mean size) and at most 0.14 eV. In 1 case the larger cell gave no barrier. In one more the two cells' lowest sites were unlike structures, 2.8 eV apart.", "In 11 random cases on flat metals, a wider cell changed barriers by a mean of 0.01 eV (3% of their mean size) and at most 0.07 eV, and adsorption energies by a mean of 0.04 eV (1% of their mean size) and at most 0.11 eV. In one more the two cells' lowest sites were unlike structures, 1.1 eV apart."], "meanings": "An adsorption energy is from the clean slab and the free atom, and is negative where the atom binds. A barrier for hopping is the highest saddle on the lowest route that was found from the adatom's lowest site to a copy of it, less that site's energy. A structure counts as rearranged, and not as a site, if an atom of the slab has left its place, or if the adatom lies over 2 Å below where it would touch the slab from above (by covalent radii).", "energies_eV": {"barrier for hopping, in the easiest direction": {"PBEsol": 0.151, "r²SCAN+rVV10": 0.295, "RPBE": 0.173}, "adsorption energy": {"PBEsol": -3.679, "r²SCAN+rVV10": -3.673, "RPBE": -2.834}}, "agreement_between_methods": ["The barrier for hopping spans 0.144 eV among these 3 methods, or 70% of their mean size.", "The adsorption energy spans 0.845 eV among these 3 methods, or 25% of their mean size.", "They agree on the sign of each energy that more than one of them gives."], "rates_per_second": {"about": "At 25, 100, 250 and 400 °C, for crossing one copy of that saddle from the site that its barrier counts from, by transition-state theory with no tunnelling or recrossing. Every method takes PBEsol's prefactors, which treat the adatom alone, on a held slab, as a quantum harmonic oscillator. The prefactors haven't been checked against measurements, and an error of 0.1 eV in a barrier changes a rate 49-fold at 25 °C and 5.6-fold at 400 °C.", "hopping, in the easiest direction": {"prefactor": "2.0e12, 2.0e12, 2.0e12, 2.0e12 (from vibrations of 2.6, 2.6 and 5.6 THz at the site, and 3.3 and 5.9 THz across the saddle)", "note": "The barrier is under 3 kT from 400 °C in PBEsol and RPBE. The motion is then no longer by separate hops, and the rate is only a scale.", "PBEsol": "5.5e9, 1.8e10, 6.9e10, 1.5e11", "r²SCAN+rVV10": "2.0e7, 2.1e8, 2.8e9, 1.2e10", "RPBE": "2.4e9, 9.1e9, 4.3e10, 1.0e11", "fastest_over_slowest": "2.7e2, 88, 24, 12"}}, "routes_in_PBEsol": {"barrier for hopping, in the easiest direction": "Routes of this height span the whole plane. On the corrected potential one of them has 4 moves, of 1.7, 1.7, 1.4 and 1.4 Å, and advances by (-2.7, -4.7) Å."}, "sites_and_saddles_in_PBEsol": {"lowest site": {"place": "an hcp hollow (above an atom of the second layer)", "nearest_neighbours_A": "1 Cr at 2.42, 2 Ru at 2.49", "height_over_the_clean_slab's_outermost_atom_A": 1.83, "most_displaced_atom_of_the_slab": "Cr, by 0.08 Å", "adatom's_Bader_charge_e": -0.04, "adatom's_Hirshfeld_moment_muB": 0.0, "change_in_the_work_function_eV": -0.24, "atoms_around_the_adatom_A": "Cu 0.00 0.00 0.00; Cr 1.26 -0.73 -1.93; Ru -1.55 -0.71 -1.82; Ru -0.16 1.69 -1.82; Ru -0.16 -3.01 -1.82; Ru 2.53 1.64 -1.82; Ru -2.86 1.65 -1.83; Ru -0.15 0.08 -3.86"}, "saddle of the hop": {"energy_over_the_lowest_site_eV": 0.151, "place": "a bridge", "nearest_neighbours_A": "2 Ru at 2.42", "height_over_the_clean_slab's_outermost_atom_A": 1.97, "most_displaced_atom_of_the_slab": "Ru, by 0.05 Å", "adatom's_Bader_charge_e": 0.02, "adatom's_Hirshfeld_moment_muB": 0.0, "cell's_moment_muB": 0.51, "change_in_the_work_function_eV": -0.3, "adatom's_rough_share_of_the_motion_along_the_path": 0.99, "atoms_around_the_adatom_A": "Cu 0.00 0.00 0.00; Ru 0.68 1.22 -1.98; Ru -0.72 -1.20 -1.98; Ru -2.02 1.17 -1.95; Cr 1.98 -1.14 -2.04; Ru 3.36 1.17 -1.97; Ru 0.66 -3.50 -1.97; Ru 0.67 -0.39 -4.01; Cr -0.68 3.49 -2.06; Cr -3.37 -1.16 -2.06"}}, "in_the_other_searches": {"r²SCAN+rVV10": {"lowest site": {"place": "an hcp hollow (above an atom of the second layer)", "nearest_neighbours_A": "3 Ru at 2.50", "size_of_the_adatom's_moment_muB": 0.05}, "saddle of the easiest hop": {"place": "a bridge", "nearest_neighbours_A": "1 Ru at 2.40, 1 Cr at 2.43", "size_of_the_adatom's_moment_muB": 0.05}}, "RPBE": {"lowest site": {"place": "an hcp hollow (above an atom of the second layer)", "nearest_neighbours_A": "3 Ru at 2.57", "size_of_the_adatom's_moment_muB": 0.02}, "saddle of the easiest hop": {"place": "a bridge", "nearest_neighbours_A": "1 Cr at 2.47, 1 Ru at 2.48", "size_of_the_adatom's_moment_muB": 0.04}}}, "clean_surface": {"work_function_eV": {"PBEsol": 5.06, "r²SCAN+rVV10": 4.97, "RPBE": 4.68}, "top_layer's_d_band_centre_from_the_Fermi_level_eV": {"PBEsol": {"Cr": -0.2, "Ru": -1.44}}, "largest_Hirshfeld_moment_of_an_atom_muB": {"PBEsol": 0.55, "r²SCAN+rVV10": 3.19, "RPBE": 2.56}}, "free_atom": {"moment_muB": {"PBEsol": 1.0, "r²SCAN+rVV10": 1.0, "RPBE": 1.0}}, "run_times": ["r²SCAN+rVV10 relaxation of a bulk metal in the DFT code (2 atoms): 12 s on 8 vCPUs (AMD EPYC).", "r²SCAN+rVV10 relaxation of a clean slab (64 atoms): 404 s on 16 vCPUs (AMD EPYC).", "PBEsol relaxation of a bulk metal in the DFT code (2 atoms): 8 s on 8 vCPUs (AMD EPYC).", "PBEsol relaxation of a clean slab, 2 runs (64 atoms): 143 to 1,221 s each on 16 vCPUs (Intel Xeon).", "search for sites and paths on the learned potential PET-OMat-S v1.0.0 (65 atoms): 123 s on 8 vCPUs (Intel Xeon).", "PBEsol single points that steer the search in the DFT code, 2 runs (65 atoms): 165 to 174 s each on 16 vCPUs (Intel Xeon).", "search for sites and paths on the learned potential PET-OMAD-S v1.0.0, corrected to the DFT points so far, 9 runs (65 atoms): 53 to 330 s each on 8 vCPUs (AMD EPYC, Intel Xeon).", "PBEsol points that settle a minimum, and its search for lower states, in the DFT code (65 atoms): 1,615 s on 16 vCPUs (AMD EPYC 9755).", "PBEsol points that settle a saddle, and its search for lower states, in the DFT code, 2 runs (65 atoms): 1,289 to 2,013 s each on 16 vCPUs (AMD EPYC, AMD EPYC 9755).", "PBEsol single point of a clean slab, with the search for lower states, in the DFT code (64 atoms): 1,240 s on 16 vCPUs (AMD EPYC).", "PBEsol states of a free atom in the DFT code (1 atoms): 11 s on 8 vCPUs (AMD EPYC).", "PBEsol single points for the adatom's vibrations in the DFT code, 2 runs (65 atoms): 350 to 402 s each on 16 vCPUs (AMD EPYC, Intel Xeon).", "r²SCAN+rVV10 single point of a clean slab, with the search for lower states, in the DFT code (64 atoms): 789 s on 16 vCPUs (Intel Xeon).", "r²SCAN+rVV10 states of a free atom in the DFT code (1 atoms): 30 s on 8 vCPUs (AMD EPYC).", "r²SCAN+rVV10 points that settle a minimum, and its search for lower states, in the DFT code, 2 runs (65 atoms): 532 to 1,228 s each on 16 vCPUs (Intel Xeon).", "r²SCAN+rVV10 points that settle a saddle, and its search for lower states, in the DFT code, 2 runs (65 atoms): 638 to 969 s each on 16 vCPUs (Intel Xeon).", "r²SCAN+rVV10 single points that steer the search in the DFT code, 2 runs (65 atoms): 208 to 284 s each on 16 vCPUs (AMD EPYC, Intel Xeon).", "RPBE relaxation of a bulk metal in the DFT code (2 atoms): 8 s on 8 vCPUs (AMD EPYC).", "RPBE relaxation of a clean slab, 2 runs (64 atoms): 44 to 247 s each on 16 vCPUs (Intel Xeon).", "RPBE single point of a clean slab, with the search for lower states, in the DFT code (64 atoms): 235 s on 16 vCPUs (Intel Xeon).", "RPBE states of a free atom in the DFT code (1 atoms): 11 s on 8 vCPUs (AMD EPYC).", "RPBE points that settle a minimum, and its search for lower states, in the DFT code, 3 runs (65 atoms): 256 to 720 s each on 16 vCPUs (Intel Xeon).", "RPBE points that settle a saddle, and its search for lower states, in the DFT code, 3 runs (65 atoms): 284 to 401 s each on 16 vCPUs (AMD EPYC, Intel Xeon).", "RPBE single points that steer the search in the DFT code, 3 runs (65 atoms): 56 to 150 s each on 16 vCPUs (AMD EPYC, Intel Xeon, Intel Xeon 6975P-C)."]}